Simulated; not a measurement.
{"formula": "AcRhSbO", "space_group": "P4/nmm", "property": "Bader charges", "method": {"name": "r²SCAN, with Bader's analysis of the density", "program": "our DFT code", "known_error": "In our tests on over 100 crystals, our DFT code's and VASP's mean charges of an element differed by 0.01 e in the median, and by about 0.3 e at most, in perchlorates, where our DFT code's match a calculation with all the electrons."}, "notes": ["A Bader charge is not an oxidation state: in a salt it's usually smaller, and in an alloy it also counts how the atoms share the space.", "Our own script averages the atoms' charges, and gives any maximum of the density on a bond between two like atoms of a non-metal or metalloid to those atoms.", "Electrons between the atoms, as in an electride, count as an atom's unless the density has a maximum there.", "The values leave out spin–orbit coupling."], "caution": "The crystal's structure or ground state is in some doubt; see the notes after the results.", "structure": {"origin_choice": 2, "cell": {"a": 4.353, "c": 9.11}, "sites": [["Ac", "2c", 0.25, 0.25, 0.3664], ["Rh", "2a", 0.75, 0.25, 0], ["Sb", "2c", 0.25, 0.25, 0.8458], ["O", "2b", 0.75, 0.25, 0.5]], "relaxed_in": "r²SCAN", "starting_structure": "a calculated one from the Alexandria database"}, "values": {"mean_charges_e": {"Ac": 2.12, "Rh": -0.54, "Sb": -0.13, "O": -1.45}, "mean_basin_volumes_Å3": {"Ac": 23.3, "Rh": 20.9, "Sb": 27.5, "O": 14.7}}, "ground_state": {"method": "r²SCAN", "program": "our DFT code", "energy_above_hull_meV_per_atom": 0, "magnetic_order": "ferromagnetic", "kind_of_order_is_decided_in_this_method": false}, "notes_on_the_results": {"notes": ["The remaining notes are on the crystal's structure and ground state.", "The magnetic order is undecided, since the lowest states are too close to rank with confidence. DFT often gives a metal weak moments that the real one lacks, so this one's may not be real."]}, "run_times": {"this_property": ["Our DFT code, r²SCAN single point with Bader charges (8 atoms, 512 k-points, spin-polarised): 63 s on 4 vCPUs (Intel Xeon)."]}}